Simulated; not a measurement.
{"formula": "LaPtCuSn2", "space_group": "P2_1/m", "property": "optical response and colour of a metal", "method": {"name": "r²SCAN", "program": "dft", "known_error": "In our tests on 21 metals, its reflectance near 633 nm missed the measured one by 4 percentage points in the median, but by 19 to 28 in copper, TiN and AuAl₂, and in an earlier test by 38 in VN."}, "notes": ["The spectrum is that of independent particles, without local fields or spin–orbit coupling. The free electrons' damping isn't calculated, but taken as 0.1 eV. The transitions between bands are smeared by 0.1 eV, and their lifetimes, which would smooth peaks and dips, are left out.", "A reflectance is a flat surface's at normal incidence, and the colour is that of its mirror reflection in daylight. They and ε are means over polarisations. The film is free-standing and has that mean ε, and the sunlight is AM1.5G. The sphere is far smaller than the wavelength, and a value for a range is a mean over photon energy.", "r²SCAN puts the filled d bands of Cu too high, so any transitions from them begin too low, in a true metal by some tenths of an eV. r²SCAN misplaces the f levels of La, so the transitions from or to them are unreliable.", "The lowest plasmon is taken as the first energy at which ε₁ rises through zero with an ε₂ under 2, or under 5 if that zero is sharp. The strongest peak of energy loss can lie far higher. Over 8 eV ε₁ often grazes zero, so the plasmon can be many eV wide, and another zero could have counted. Its energy hasn't been tested against measurement."], "values": {"unscreened_plasma_energy_of_free_electrons_eV": 4.94, "least_unscreened_plasma_energy_over_polarisations_eV": 4.08, "polarisation_of_plasmon_and_onset": "in the direction in which the crystal conducts best", "lowest_plasmon_eV": 12.94, "interband_onset_eV": null, "reflectance_percent": {"450 nm": 45, "550 nm": 49, "633 nm": 50, "650 nm": 50}, "permittivity_at_633_nm": {"ε1": 0.41, "ε2": 16}, "interband_ε2": {"0.5 eV": 38, "0.75 eV": 23, "1 eV": 17, "1.25 eV": 16, "1.5 eV": 15, "2 eV": 16, "3 eV": 11, "5 eV": 7.8}, "colour_CIELAB": {"L*": 75, "a*": 1, "b*": 4, "C*": 4}, "sunlight_absorbed_by_an_opaque_piece_percent": 44, "daylight_through_a_10_nm_film_percent": 30, "width_of_hyperbolic_range_eV": 0.0, "absorption_of_a_small_sphere_in_water_um2_per_um3": {"400 to 700 nm": 18, "700 to 1350 nm": 8.0}, "mean_interband_ε2_from_800_to_2500_nm": 20}, "structure": {"cell": {"a": 4.535, "b": 4.514, "c": 10.821, "beta": 90.84}, "sites": [["La", "2e", 0.2386, 0.25, 0.2407], ["Pt", "2e", 0.2524, 0.25, 0.633], ["Cu", "2e", 0.7888, 0.25, 1.0001], ["Sn", "2e", 0.279, 0.25, 0.8779], ["Sn", "2e", 0.7487, 0.25, 0.5004]], "relaxed_in": "r²SCAN", "starting_structure": "a calculated one from the Open Quantum Materials Database"}, "ground_state": {"method": "r²SCAN", "program": "dft", "energy_above_hull_meV_per_atom": 1, "magnetic_order": "none"}, "notes_on_the_results": {"notes": ["The free electrons' plasma energy is 4.94 eV (5.4 along b, 5.3 along a and 4.1 along c). The plasmon is given for light polarised in the direction in which the crystal conducts best. That polarisation's ε₁ first rises through zero at 1.53 eV, but with an ε₂ of 16 that is too damped to count as a plasmon. The lowest zero that is sharp, or has little loss, is the plasmon at 12.94 eV.", "For light polarised in the direction in which the crystal conducts best, the ε₂ of the transitions between bands is already over 1 at 0.3 eV, the lowest energy that is looked at, so no onset is given. A clear window, in which it stays under 1 just above the plasmon, is looked for only where the plasmon lies under 5 eV.", "At 633 nm, by axis, ε is −1.5 + 17i at 17° from a, 0.35 + 15i at 16° from c and 2.4 + 17i along b. Depending on the polarisation, the reflectance runs from 48 to 53%, a contrast of 5 points.", "The absorption of a small sphere of it in water has no strong, clear peak between 0.5 and 5 eV, but rises to 58 μm² per μm³ by 5 eV. The sphere's plasmon needs ε₁ near −3.5 and a small ε₂.", "From 1.78 eV to 3.14 eV, ε₁ is negative for one polarisation and positive for another, and that is the widest of several such stretches. But to count as hyperbolic it has to be larger in size than ε₂ in both, and no such range is 0.05 eV wide. Within that stretch it comes nearest at 2.30 eV, where ε is −1.7 + 14i along b and 1.5 + 12i along c."]}, "run_times": {"this_property": ["r²SCAN single point with independent-particle optics (10 atoms, 288 k-points, 144-point k-mesh for the optics, 175 bands, k·p interpolation between the k-points): 49 s on 16 vCPUs (AMD EPYC)."]}}